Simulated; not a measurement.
{"formula": "Zn2TeO5", "space_group": "C2/c", "property": "spin–orbit splittings at the band edges", "method": {"name": "r²SCAN with spin–orbit coupling", "program": "dft", "known_error": "In our tests on 11 semiconductors with no atom heavier than tellurium, r²SCAN's split-off energies were typically 5% under the measured ones (in Carrier and Wei, arXiv:cond-mat/0403409), while its gaps are usually too narrow, and its spin splittings have had only one test against measurement (Sakano et al., arXiv:1205.3005)."}, "notes": ["The bands, and so the gap, were made self-consistent with spin–orbit coupling, with no atom moved.", "The crystal has an inversion, which with time reversal keeps every level twofold, so no band's spins are split.", "Coordinates of k are in the reciprocal axes of the conventional cell.", "The remaining notes are on the crystal's structure and ground state.", "The gap of an oxide of Zn, Cd, In or tetravalent Sn in r²SCAN is often half the real one."], "structure": {"cell": {"a": 10.284, "b": 5.198, "c": 7.172, "beta": 111.28}, "sites": [["Zn", "8f", 0.1408, 0.4835, 0.2378], ["Te", "4a", 0, 0, 0], ["O", "4e", 0, 0.8287, 0.25], ["O", "8f", 0.0823, 0.3157, 0.4611], ["O", "8f", 0.178, 0.1466, 0.1374]], "relaxed_in": "r²SCAN", "starting_structure": "a calculated one from the Alexandria database"}, "values": {"r²SCAN_gap_without_the_coupling_eV": 1.88, "r²SCAN_gap_with_the_coupling_eV": 1.88, "valence_top_at": "zone-boundary point k = (1, 0, 0)", "conduction_bottom_at": "Γ", "valence_spin_splitting_meV": 0, "valence_spin_splitting_coefficient_α_eV_Å": 0, "conduction_spin_splitting_meV": 0, "conduction_spin_splitting_coefficient_α_eV_Å": 0}, "ground_state": {"method": "r²SCAN", "program": "dft", "energy_above_hull_meV_per_atom": 20, "magnetic_order": "none"}, "notes_on_the_results": {"notes": ["Without the coupling, neither edge is a threefold level that lies clear of the other bands, so no split-off energy is given."]}, "run_times": {"this_property": ["r²SCAN+SOC single point with band energies (16 atoms, 60 k-points, with a search for the band edges over many further k-points): 18 s on 16 vCPUs (AMD EPYC)."]}}